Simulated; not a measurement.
{"formula": "LiMg4Os2H13", "space_group": "P6_3/mmc", "property": "point defect", "of": {"defect": "Dy on Li's site"}, "method": {"name": "HSE06 supercell at one k-point, with the atoms held where r²SCAN left them after a search in PBEsol, and corrected for its size, with the 4f electrons of Dy held in the core, as many as Dy³⁺ has", "program": "VASP 6.6.1, with our DFT code for the band gap and the permittivities, and pydefect 0.10.1 for the correction", "known_error": "This sort of defect wasn't checked systematically, but donors' levels deeper than 0.1 eV were 0.3 eV from measured ones on average, and anion vacancies' 0.5 eV; any level at which the 4f shell of Dy gains or loses an electron is missing, and so is any charge that needs one."}, "notes": ["Charges from +2 to −2 were calculated, in a supercell of 160 atoms whose images lie 9.4 Å apart. There, at one mean-value k-point, away from Γ, VASP relaxed 18 defect structures with PBEsol, and then, with r²SCAN, the best at each charge that the defect held. A relaxation stops, often at its first step in the second functional, once it is predicted to gain under 4 meV more in the first or 8 meV in the second, and that gain is counted. One that runs out of steps may have up to 50 meV left. The size correction (after Kumagai and Oba) uses a static permittivity of 8.5 to 18.9 by axis.", "Only the nearest neighbours are listed, so longer bonds may be left out.", "In such a compound of Os, HSE06's gap may be too wide as well as too narrow, and the levels' depths err with it.", "The remaining notes are on the crystal's structure and ground state.", "The gap in r²SCAN is typically 20 to 30% too narrow, by our tests.", "With spin–orbit coupling a gap in r²SCAN is usually too narrow, so it needn't be nearer the real one than the gap without."], "structure": {"cell": {"a": 4.696, "c": 18.359}, "sites": [["Li", "2c", "1/3", "2/3", 0.25], ["Mg", "4e", 0, 0, 0.1493], ["Mg", "4f", "1/3", "2/3", 0.5525], ["Os", "4f", "1/3", "2/3", 0.1046], ["H", "2b", 0, 0, 0.25], ["H", "12k", 0.1648, 0.3296, 0.0514], ["H", "12k", 0.4992, 0.9984, 0.1604]], "relaxed_in": "r²SCAN", "starting_structure": "a calculated one from the Materials Project"}, "values": {"host_band_gap_eV": 4.59, "stable_charges": [2, 1, -1], "further_charges_may_be_stable": true, "transition_levels": [{"charges": "+2/+1", "above_valence_band_eV": 3.65, "below_conduction_band_eV": 0.95}, {"charges": "+1/-1", "above_valence_band_eV": 3.79, "below_conduction_band_eV": 0.8}]}, "ground_state": {"method": "r²SCAN", "program": "our DFT code", "energy_above_hull_meV_per_atom": 0, "magnetic_order": "none"}, "notes_on_the_results": {"notes": ["VASP then ran HSE06 on four of the defect's structures and on the perfect cell, with the atoms held. Those are the states that were stable in r²SCAN or might become so, and the hybrid hasn't tested any other charge. The valence-band top is the perfect cell's highest level, moved by r²SCAN's step from its k-point to the true top, and the gap of 4.6 eV is HSE06's by our DFT code. These values leave out spin–orbit coupling, which narrows the ground state's gap by 0.13 eV.", "As the Fermi level rises through the gap, the defect's charge goes from +2 to +1, then −1. (+2/+1) lies 3.65 eV above the valence-band top and 0.95 eV below the conduction-band bottom. (+1/−1) lies 3.79 eV above the valence-band top and 0.80 eV below the conduction-band bottom. It takes more than one electron at once, but there the charge 0 lies 0.07 eV higher, so near that a negative U isn't shown.", "Counting from the valence-band top, the study from r²SCAN's energies, in the same gap, has (+2/+1) at 3.67 eV; (+1/−1) at 3.87 eV.", "At a charge of +2, it has 9 H at 2.20 to 2.34 Å, where Li had 6 H at 2.13 Å. At a charge of +1, with one unpaired electron and 54% of the atoms' spin on one Dy, it has 9 H at 2.21 to 2.34 Å, where Li had 6 H at 2.13 Å. At a charge of −1, with one unpaired electron and 49% of the atoms' spin on one Dy, it has 9 H at 2.15 to 2.41 Å, where Li had 6 H at 2.13 Å, and one H atom has moved 2.4 Å off its site.", "The 4f electrons of Dy are held in the core, so any band edge, level or trapping that they would bring is left out. This method has missed carriers that trap themselves on low-spin Co in its oxides, so it may miss one on Os here, and a level near a band edge may in truth be deeper."]}, "run_times": {"this_property": ["Our DFT code, HSE06 single point with band energies (40 atoms, 16 k-points, bands at 1 k-point): 35 s on 16 vCPUs (AMD EPYC).", "Our DFT code, r²SCAN single point with band energies (40 atoms, 72 k-points, bands at 4 k-points): 14 s on 4 vCPUs (AMD EPYC).", "Our DFT code, r²SCAN DFPT Γ-point phonons, permittivity and Born charges with their ground state (40 atoms, 50 k-points, further k-points of its own for the field's response): 68 s on 16 vCPUs (AMD EPYC).", "pydefect, finite-size charge corrections, 20 runs: 2 to 3 s each on 4 vCPUs (AMD EPYC), summing to 56 s.", "Its runs, timed or not, include those on the perfect crystal, and the semilocal search for the defect's structures."]}}